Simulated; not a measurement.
{"series": "The resistance of the Σ97 (978)[11-2] symmetric tilt boundary in cubic conductors", "what_changes": "the conductor, and with it any crystal structure and the boundary's lowest form, such as which element lies on its plane", "about": "These values are gathered from the members' own records, and the series may have further members that aren't given here. A pair of members is compared in the methods that have both. The methods disagree on it if two put it in opposite orders, each by more than any stated margin, and it's otherwise too close to tell if one is within that margin. Signs are counted likewise. A percentage is null where the mean size is within the margin. Agreement between methods doesn't show that they're right.", "quantities": [{"quantity": "the specific resistance at 300 K, in fΩ m²", "methods_and_checks": [{"for": ["Mo (bcc)", "Ta (bcc)"], "about": "Landauer transmission from plane-wave DFT, in r²SCAN, PBEsol and LAK (the meta-GGA of Lebeda, Aschebrock and Kümmel), across one flat, ordered boundary that r²SCAN relaxed from potentials' proposals. The resistance leaves out the perfect crystals' ballistic one. This method missed its lab check. As a share of what measured polycrystals show for each boundary crossed, which is itself uncertain by up to twofold, the median resistance of clean coincidence boundaries was about 90% in Al, 20% in Cu and 20% in Ni. Against less certain measurements it was about 50% in Au and 80% in Mo. Aluminium's coherent twin resisted 9 times as much as in its one measurement, in each of two programs. Earlier studies by this method missed too, as real boundaries in bulk metals resisted more than the calculated ones."}, {"for": ["W (bcc)"], "about": "Landauer transmission from plane-wave DFT, in r²SCAN, PBEsol, LAK (the meta-GGA of Lebeda, Aschebrock and Kümmel) and PBEsol+SOC (with spin–orbit coupling), across one flat, ordered boundary that r²SCAN relaxed from potentials' proposals. The resistance leaves out the perfect crystals' ballistic one. This method missed its lab check. As a share of what measured polycrystals show for each boundary crossed, which is itself uncertain by up to twofold, the median resistance of clean coincidence boundaries was about 90% in Al, 20% in Cu and 20% in Ni. Against less certain measurements it was about 50% in Au and 80% in Mo. Aluminium's coherent twin resisted 9 times as much as in its one measurement, in each of two programs. Earlier studies by this method missed too, as real boundaries in bulk metals resisted more than the calculated ones."}], "members": [{"member": "Mo (bcc)", "note": "In the transmission's longer slab r²SCAN leaves a force of 0.15 eV/Å on a relaxed atom.", "r²SCAN": 0.781, "PBEsol": 0.751, "LAK": 0.823}, {"member": "Ta (bcc)", "note": "The bicrystal in which it was searched was distorted even in its grains' middles, so thicker grains may have another form. In the transmission's longer slab r²SCAN leaves a force of 0.12 eV/Å on a relaxed atom.", "r²SCAN": 0.894, "PBEsol": 0.841, "LAK": 0.97}, {"member": "W (bcc)", "note": "In the transmission's longer slab r²SCAN leaves a force of 0.12 eV/Å on a relaxed atom.", "r²SCAN": 1.43, "PBEsol": 1.3, "LAK": 1.75, "PBEsol+SOC": 1.51}], "agreement": {"margin": 0.02, "all methods": {"on_each_member's_sign": {"agree": 3, "disagree": 0}, "on_each_pair's_order": {"agree": 3, "disagree": 0}}, "PBEsol against r²SCAN": {"on_each_member's_sign": {"agree": 3, "disagree": 0}, "on_each_pair's_order": {"agree": 3, "disagree": 0}, "mean_difference": -0.071, "mean_absolute_difference_as_percent_of_the_mean_size": 6.9, "mean_absolute_difference_in_changes_between_members_as_percent_of_their_mean_size": 15.4}, "LAK against r²SCAN": {"on_each_member's_sign": {"agree": 3, "disagree": 0}, "on_each_pair's_order": {"agree": 3, "disagree": 0}, "mean_difference": 0.146, "mean_absolute_difference_as_percent_of_the_mean_size": 14.1, "mean_absolute_difference_in_changes_between_members_as_percent_of_their_mean_size": 42.8}}}]}